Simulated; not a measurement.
{"formula": "C15H15ClN2O3", "space_group": "P-1", "property": "effective masses", "method": {"name": "r²SCAN+rVV10 without spin–orbit coupling or phonons, as the bare bands' conductivity masses, averaged over each edge's carriers at 300 K", "program": "The DFT code and BoltzTraP2 26.3.1"}, "notes": ["A carrier's mass is the harmonic mean over directions.", "The distance to the next band is the least at one k-point, among the states within 0.1 eV of the edge.", "Values are capped at 50 mₑ. A heavier mass is only rough, and the interpolation's noise can make it far too light.", "Coordinates of k are in the reciprocal axes of the conventional cell.", "The remaining notes are on the crystal's structure and ground state.", "In a crystal of molecules, the gap in r²SCAN+rVV10 was typically 35 to 45% narrower than by G₀W₀ in our tests."], "caution": "Some of these results are doubtful; see the notes after them.", "values": {"electron_mass_mₑ": 4.6, "electron_masses_by_direction_mₑ": {"at 4° from a": 1.7, "at 4° from the normal to the ac plane": 21, "at 10° from c": "over 50"}, "electron_density_of_states_mass_mₑ": 4.8, "effective_density_of_conduction_states_at_300_K_per_cm3": 2.6e+20, "conduction_bottom_at": "zone-boundary point k = (0.5, −0.5, 0)", "distance_to_the_next_conduction_band_eV": 0.08, "hole_mass_mₑ": 5.3, "hole_masses_by_direction_mₑ": {"at 4° from [110]": 2.4, "at 22° from a": 7.2, "normal to the ab plane": "over 50"}, "hole_density_of_states_mass_mₑ": 5.4, "effective_density_of_valence_states_at_300_K_per_cm3": 3.2e+20, "valence_top_at": "zone-boundary point k = (0, 0.5, 0)", "distance_to_the_next_valence_band_eV": 0.01}, "structure": {"cell": {"a": 6.131, "b": 10.46, "c": 11.977, "alpha": 106.09, "beta": 98.75, "gamma": 106.2}, "sites": [["C", "2i", 0.0031, 0.3235, -0.0078], ["C", "2i", 0.0139, 0.9549, 0.8148], ["C", "2i", 0.0172, 0.8747, 0.597], ["C", "2i", 0.0864, 1.0016, 0.7119], ["C", "2i", 0.0671, 0.4908, 0.2304], ["C", "2i", 0.1497, 0.6101, 0.8323], ["C", "2i", 0.1787, 0.6928, 0.9502], ["C", "2i", 0.2186, 0.4234, 0.0558], ["C", "2i", 0.2479, 0.1291, 0.218], ["C", "2i", 0.2472, 0.2082, 0.4367], ["C", "2i", 0.2533, 0.5074, 0.175], ["C", "2i", 0.3063, 0.3341, 0.5505], ["C", "2i", 0.3184, 0.2553, 0.3334], ["C", "2i", 0.4887, 0.6073, 0.2369], ["C", "2i", 0.5104, 0.1902, 0.5898], ["H", "2i", 0.0044, 0.0783, 0.6973], ["H", "2i", 0.0254, 0.7398, 0.1006], ["H", "2i", 0.0577, 0.0465, 0.896], ["H", "2i", 0.0644, 0.9068, 0.5219], ["H", "2i", 0.1141, 0.8889, 0.836], ["H", "2i", 0.1086, 0.8015, 0.6095], ["H", "2i", 0.0888, 0.5547, 0.3223], ["H", "2i", 0.2942, 0.624, 0.7898], ["H", "2i", 0.2757, 0.0558, 0.7345], ["H", "2i", 0.2292, 0.3294, 0.3214], ["H", "2i", 0.294, 0.1664, 0.1452], ["H", "2i", 0.3616, 0.4357, 0.0126], ["H", "2i", 0.3489, 0.0595, 0.2281], ["H", "2i", 0.3795, 0.03, 0.4245], ["H", "2i", 0.507, 0.3132, 0.3592], ["O", "2i", 0.228, 0.4299, 0.5657], ["O", "2i", 0.3469, 0.3715, 0.8078], ["O", "2i", 0.363, 0.852, 0.3504], ["N", "2i", 0.3881, 0.1292, 0.4749], ["N", "2i", 0.4682, 0.3181, 0.6355], ["Cl", "2i", 0.4468, 0.8207, 0.0284]], "relaxed_in": "r²SCAN+rVV10", "starting_structure": "a measured one from the Crystallography Open Database"}, "ground_state": {"method": "r²SCAN+rVV10", "program": "dft", "energy_above_hull_meV_per_atom": 203, "magnetic_order": "none"}, "notes_on_the_results": {"notes": ["Electrons, whose edge lies at the zone-boundary point k = (0.5, −0.5, 0): 1.69 mₑ at 4° from a, 21.4 at 4° from the normal to the ac plane and 63 at 10° from c, with a harmonic mean of 4.59. Their density-of-states mass, with all bands and valleys, is 4.77 mₑ. At the edge's own wavevector, the next band lies 0.16 eV higher. Among the states within 0.1 eV of the edge, that vertical distance falls to about 0.08 eV.", "Holes, whose edge lies at the zone-boundary point k = (0, 0.5, 0): 2.39 mₑ at 4° from [110], 7.17 at 22° from a and 140 normal to the ab plane, with a harmonic mean of 5.30. Their density-of-states mass, with all bands and valleys, is 5.44 mₑ. At the edge's own wavevector, the next band lies 0.11 eV lower. Among the states within 0.1 eV of the edge, that vertical distance falls to about 0.01 eV.", "HSE06 puts the valence top at zone-boundary point k = (0, 0.5, −0.5), so the holes' masses may differ from these.", "The remaining notes are on the crystal's structure and ground state.", "Its volume ends 7% smaller than in the measured structure from which it began. The calculation leaves out thermal and zero-point expansion."], "on_the_method": {"known_error": "We have no test on crystals of molecules or on bands as narrow as its electrons' and holes', whose masses depend strongly on the functional, and whose real carriers often hop as small polarons."}}, "run_times": {"this_property": ["r²SCAN+rVV10 single point with band energies, 5 runs (72 atoms, 16 k-points): from 29 s (bands at 32 k-points) to 2.8 min (bands at 320 k-points) on 16 vCPUs, summing to 5.8 min.", "BoltzTraP2, band interpolation and Boltzmann transport (72 atoms, 8 bands, 329 irreducible k-points): 4 s on 4 vCPUs (Intel Xeon).", "Together these used 92 vCPU-minutes."]}}